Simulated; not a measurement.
{"formula": "Ca3Ni2Sn3", "space_group": "C2/m", "property": "optical response and colour of a metal", "method": {"name": "r²SCAN", "program": "dft", "known_error": "In our tests on 21 metals, its reflectance near 633 nm missed the measured one by 4 percentage points in the median, but by 19 to 28 in copper, TiN and AuAl₂, and in an earlier test by 38 in VN."}, "notes": ["The spectrum is that of independent particles, without local fields or spin–orbit coupling. The free electrons' damping isn't calculated, but taken as 0.1 eV. The transitions between bands are smeared by 0.1 eV, and their lifetimes, which would smooth peaks and dips, are left out.", "A reflectance is a flat surface's at normal incidence, and the colour is that of its mirror reflection in daylight. They and ε are means over polarisations. The film is free-standing and has that mean ε, and the sunlight is AM1.5G. The sphere is far smaller than the wavelength, and a value for a range is a mean over photon energy.", "The lowest plasmon is taken as the first energy at which ε₁ rises through zero with an ε₂ under 2, or under 5 if that zero is sharp. The strongest peak of energy loss can lie far higher. Over 8 eV ε₁ often grazes zero, so the plasmon can be many eV wide, and another zero could have counted. Its energy hasn't been tested against measurement."], "values": {"unscreened_plasma_energy_of_free_electrons_eV": 3.72, "least_unscreened_plasma_energy_over_polarisations_eV": 2.86, "polarisation_of_plasmon_and_onset": "in the direction in which the crystal conducts best", "lowest_plasmon_eV": 12.96, "interband_onset_eV": null, "reflectance_percent": {"450 nm": 41, "550 nm": 49, "633 nm": 53, "650 nm": 55}, "permittivity_at_633_nm": {"ε1": -3.5, "ε2": 12}, "interband_ε2": {"0.5 eV": 54, "0.75 eV": 44, "1 eV": 28, "1.25 eV": 22, "1.5 eV": 17, "2 eV": 11, "3 eV": 9.7, "5 eV": 5.5}, "plasmonic_quality_−ε1/ε2_at_633_nm": 0.3, "colour_CIELAB": {"L*": 75, "a*": 2, "b*": 8, "C*": 8}, "sunlight_absorbed_by_an_opaque_piece_percent": 42, "daylight_through_a_10_nm_film_percent": 38, "width_of_hyperbolic_range_eV": 0.0, "absorption_of_a_small_sphere_in_water_um2_per_um3": {"400 to 700 nm": 23, "700 to 1350 nm": 7.0}, "mean_interband_ε2_from_800_to_2500_nm": 32}, "structure": {"cell": {"a": 16.748, "b": 4.385, "c": 5.213, "beta": 99.95}, "sites": [["Ca", "2a", 0, 0, 0], ["Ca", "4i", 0.1584, 0, 0.5726], ["Ni", "4i", 0.2193, 0, 0.0847], ["Sn", "2d", 0, 0.5, 0.5], ["Sn", "4i", 0.3551, 0, 0.9269]], "relaxed_in": "r²SCAN", "starting_structure": "a calculated one from the Alexandria database"}, "ground_state": {"method": "r²SCAN", "program": "dft", "energy_above_hull_meV_per_atom": 38, "magnetic_order": "none"}, "notes_on_the_results": {"notes": ["The free electrons' plasma energy is 3.72 eV (4.3 at 15° from a, 3.9 along b and 2.9 at 25° from c). The plasmon is given for light polarised in the direction in which the crystal conducts best. With the transitions between bands, the lowest plasmon lies at 12.96 eV, where that polarisation's ε₁ rises through zero and ε₂, with the free electrons' part, is 0.41.", "For light polarised in the direction in which the crystal conducts best, the ε₂ of the transitions between bands is already over 1 at 0.3 eV, the lowest energy that is looked at, so no onset is given. A clear window, in which it stays under 1 just above the plasmon, is looked for only where the plasmon lies under 5 eV.", "At 633 nm, by axis, ε is −6.6 + 12i at 8° from c, −4.6 + 9.4i nearly perpendicular to the bc plane and 0.73 + 13i along b. Depending on the polarisation, the reflectance runs from 46 to 59%, a contrast of 13 points.", "The absorption of a small sphere of it in water has no strong, clear peak between 0.5 and 5 eV, but rises to 92 μm² per μm³ by 5 eV. The sphere's plasmon needs ε₁ near −3.5 and a small ε₂.", "From 2.48 eV to 4.21 eV, ε₁ is negative for one polarisation and positive for another, and that is the widest of several such stretches. But to count as hyperbolic it has to be larger in size than ε₂ in both, and no such range is 0.05 eV wide. Within that stretch it comes nearest at 3.16 eV, where ε is −3.0 + 9.5i at 26° from a and 1.7 + 8.9i along b.", "The remaining notes are on the crystal's structure and ground state.", "Another structure of this formula, one from Alexandria in space group Cmcm, lies 29 meV per atom below the crystal."]}, "run_times": {"this_property": ["r²SCAN single point with independent-particle optics (8 atoms, 336 k-points, 168-point k-mesh for the optics, 133 bands, k·p interpolation between the k-points): 2.6 min on 4 vCPUs (Intel Xeon)."]}}